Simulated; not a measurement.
{"formula": "ZrPd3Al2", "space_group": "P4/mmm", "property": "orbital make-up of the electronic states", "method": {"name": "r²SCAN, with Löwdin's projections of the states", "program": "our DFT code", "known_error": "In our tests on 61 crystals, our DFT code and VASP agreed within 0.05 eV on a centre and 1 point on a share nine times in ten, but another choice of orbitals often changes a share by 10 to 60% of itself, and typically moves a centre by 0.1 eV, or by 0.3 for an early metal's d and 0.7 for a metal's p."}, "notes": ["Our DFT code projects the states on free atoms' orbitals, made orthogonal by Löwdin's method, and our own script averages over energy, so counts and shares are approximate.", "A shell's centre is the mean energy of the middle 80% of its filled states, over all its element's atoms, and its marks are the means around their 10% and 90% points. Its count includes its share of the bonds, so a formally empty shell has one too.", "Energies are from the Fermi level, and states are counted down to −12 eV, or −17 for Zr 4d and Al 3p. A shell may have gaps between its marks, so its centre is a mean and needn't be a level. Weight in a distant band can pull a mark far out, and the centre too.", "Densities of states are of both spins, and are converged to about 5%, except beside narrow peaks and in dips. Those at the Fermi level are averaged over about 0.1 eV, so beside a steep edge they take in its tail.", "The rest of the states lies in shells that aren't named, such as most elements' outer s, or in no orbital, as between the atoms. Most metals' empty p shells aren't projected on, so their neighbours' counts and shares take in part of that weight."], "values": {"filled_shells": {"Zr 4d": {"electrons_per_atom": 3.0, "centre_eV": -1.91, "lower_mark_eV": -4.7, "upper_mark_eV": -0.2}, "Pd 4d": {"electrons_per_atom": 9.3, "centre_eV": -4.03, "lower_mark_eV": -5.7, "upper_mark_eV": -2.4}, "Al 3p": {"electrons_per_atom": 2.2, "centre_eV": -4.24, "lower_mark_eV": -7.8, "upper_mark_eV": -0.8}}, "states_at_the_fermi_level_per_eV_per_atom": 0.5, "mean_states_per_eV_per_atom_in_ranges_from_the_fermi_level": {"−1.5 to 0 eV": 0.48, "−0.3 to 0 eV": 0.54, "0 to 0.3 eV": 0.48, "0 to 1.5 eV": 0.46}, "shares_at_the_fermi_level_percent": {"Zr 4d": 46, "Pd 4d": 23, "Al 3p": 18, "the rest": 13}, "states_at_the_fermi_level_per_eV_per_atom_of_its_element": {"Zr 4d": 1.38, "Pd 4d": 0.23, "Al 3p": 0.27}}, "structure": {"cell": {"a": 3.034, "c": 10.073}, "sites": [["Zr", "1a", 0, 0, 0], ["Pd", "1d", 0.5, 0.5, 0.5], ["Pd", "2h", 0.5, 0.5, 0.2032], ["Al", "2g", 0, 0, 0.3456]], "relaxed_in": "r²SCAN", "starting_structure": "a calculated one from the Alexandria database"}, "ground_state": {"method": "r²SCAN", "program": "our DFT code", "energy_above_hull_meV_per_atom": 48, "magnetic_order": "none"}, "notes_on_the_results": {"notes": ["Within 1.5 eV of the Fermi level the density of states, per eV and atom and averaged over about 0.1 eV, is highest (0.59) at +0.60 eV. Within 1.5 eV of the Fermi level it is lowest (0.32) at the upper end of that range."]}, "run_times": {"this_property": ["Our DFT code, r²SCAN single point with density of states (6 atoms, 576 k-points, 3,388-point k-mesh for the density of states): 26 s on 4 vCPUs (AMD EPYC)."]}}